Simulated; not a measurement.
{"formula": "NbSeSBr2", "space_group": "P-1", "property": "spin–orbit splittings at the band edges", "method": {"name": "r²SCAN with spin–orbit coupling", "program": "dft", "known_error": "In our tests on 11 semiconductors with no atom heavier than tellurium, r²SCAN's split-off energies were typically 5% under the measured ones (in Carrier and Wei, arXiv:cond-mat/0403409), while its gaps are usually too narrow, and its spin splittings have had only one test against measurement (Sakano et al., arXiv:1205.3005)."}, "notes": ["The bands, and so the gap, were made self-consistent with spin–orbit coupling, with no atom moved.", "The crystal has an inversion, which with time reversal keeps every level twofold, so no band's spins are split.", "Coordinates of k are in the reciprocal axes of the conventional cell.", "The remaining notes are on the crystal's structure and ground state.", "The gap in r²SCAN+rVV10 is typically 20 to 30% too narrow, by our tests."], "values": {"r²SCAN_gap_without_the_coupling_eV": 1.58, "r²SCAN_gap_with_the_coupling_eV": 1.57, "valence_top_at": "near k = (−0.42, 0.37, 0.5)", "conduction_bottom_at": "near k = (−0.5, 0.48, 0.13)", "valence_spin_splitting_meV": 0, "valence_spin_splitting_coefficient_α_eV_Å": 0, "conduction_spin_splitting_meV": 0, "conduction_spin_splitting_coefficient_α_eV_Å": 0}, "structure": {"cell": {"a": 6.636, "b": 6.645, "c": 7.441, "alpha": 90.67, "beta": 112.4, "gamma": 120.12}, "sites": [["Nb", "2i", 0.1263, 0.3762, 0.0005], ["Se", "2i", 0.1612, 0.5709, 0.329], ["S", "2i", 0.2087, 0.7425, 0.8785], ["Br", "2i", 0.2417, 0.0882, 0.23], ["Br", "2i", 0.346, 0.3184, 0.7701]], "relaxed_in": "r²SCAN+rVV10", "starting_structure": "a calculated one, made by putting other elements into a structure from the Materials Project or the Crystallography Open Database and relaxing it with the learned potential PET-OMat"}, "ground_state": {"method": "r²SCAN+rVV10", "program": "dft", "energy_above_hull_meV_per_atom": 2, "magnetic_order": "none"}, "notes_on_the_results": {"notes": ["Without the coupling, neither edge is a threefold level that lies clear of the other bands, so no split-off energy is given."]}, "run_times": {"this_property": ["r²SCAN single point (10 atoms, 48 k-points): 7 s on 4 vCPUs (AMD EPYC).", "r²SCAN single point (10 atoms, 180 k-points): 7 s on 16 vCPUs (AMD EPYC).", "r²SCAN single point with band energies (10 atoms, 48 k-points, bands at 190 k-points): 12 s on 16 vCPUs (Intel Xeon).", "r²SCAN single point with band energies (10 atoms, 48 k-points, bands at 53 k-points): 11 s on 4 vCPUs (AMD EPYC).", "r²SCAN+SOC single point with band energies (10 atoms, 48 k-points, with a search for the band edges over many further k-points): 14 s on 16 vCPUs (Intel Xeon).", "Together these used 10 vCPU-minutes."]}}